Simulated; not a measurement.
{"formula": "YPO4·2H2O", "space_group": "C2/c", "property": "electric field gradients and quadrupole couplings", "method": {"name": "r²SCAN+rVV10", "program": "dft", "known_error": "In our tests on 74 crystals, 83 quadrupole couplings of various elements lay typically 10% from the measured ones, and within 25% four times in five, though small ones can be far off."}, "notes": ["The gradients are for atoms at rest. Vzz is the tensor's principal value of largest size. A coupling is the size of eQVzz/h, for the isotope's tabulated quadrupole moment Q (Stone, IAEA, INDC(NDS)-0833, 2021). A site's number counts its element's sites in the structure's order.", "Our tests had no ²H. Where water or a CH₃, NH₃ or NH₄ group turns, a measured coupling is an average, and can be far smaller.", "The remaining notes are on the crystal's structure and ground state.", "The gap in r²SCAN+rVV10 is typically 20 to 30% too narrow, by our tests."], "caution": "Some of these results are doubtful; see the notes after them.", "values": {"sites": {"Y": {"Vzz_1e21_V_per_m2": -2.85, "asymmetry": 0.95}, "H1": {"Vzz_1e21_V_per_m2": 3.17, "asymmetry": 0.16, "isotope": "2H", "quadrupole_coupling_size_MHz": 0.219, "highest_NQR_line_MHz": 0.173}, "H2": {"Vzz_1e21_V_per_m2": 3.23, "asymmetry": 0.15, "isotope": "2H", "quadrupole_coupling_size_MHz": 0.223, "highest_NQR_line_MHz": 0.176}, "P": {"Vzz_1e21_V_per_m2": -1.04, "asymmetry": 0.62}, "O1": {"Vzz_1e21_V_per_m2": 7.93, "asymmetry": 0.2, "Vzz_axis": "towards a neighbouring P", "isotope": "17O", "quadrupole_coupling_size_MHz": 4.91, "highest_NQR_line_MHz": 1.46}, "O2": {"Vzz_1e21_V_per_m2": -14.0, "asymmetry": 0.69, "Vzz_axis": "at 88° to the line to its nearest atom, an H", "isotope": "17O", "quadrupole_coupling_size_MHz": 8.67, "highest_NQR_line_MHz": 2.41}, "O3": {"Vzz_1e21_V_per_m2": 7.5, "asymmetry": 0.19, "Vzz_axis": "towards a neighbouring P", "isotope": "17O", "quadrupole_coupling_size_MHz": 4.64, "highest_NQR_line_MHz": 1.38}}}, "structure": {"cell": {"a": 6.136, "b": 14.89, "c": 5.551, "beta": 116.04}, "sites": [["Y", "4e", 0, 0.1697, 0.25], ["H", "8f", 0.2478, 0.0847, 0.7638], ["H", "8f", 0.2484, 0.0013, 0.5868], ["P", "4e", 0, 0.6696, 0.25], ["O", "8f", 0.0871, 0.2719, 0.5806], ["O", "8f", 0.2213, 0.0666, 0.5821], ["O", "8f", 0.2243, 0.3873, 0.922]], "relaxed_in": "r²SCAN+rVV10", "starting_structure": "a calculated one from the Materials Project"}, "ground_state": {"method": "r²SCAN+rVV10", "program": "dft", "energy_above_hull_meV_per_atom": 10, "magnetic_order": "none"}, "notes_on_the_results": {"notes": ["By Löwdin's projections, O1's p orbital along the axis of Vzz holds 1.56 electrons, and the two across it 1.77 each on average; O2's p orbital along the axis of Vzz holds 1.93 electrons, and the two across it 1.57 each on average; O3's p orbital along the axis of Vzz holds 1.56 electrons, and the two across it 1.76 each on average. These counts move charge from anions to cations, so they compare only between sites with like neighbours, and to about 0.03 electron. In our tests such counts followed large changes of a gradient, but not always those of about 10%.", "Where the asymmetry is near 1, Vzz's sign and axis say little."]}, "run_times": {"this_property": ["r²SCAN+rVV10 single point with electric field gradients (24 atoms, 192 k-points): 9 s on 16 vCPUs (AMD EPYC).", "r²SCAN+rVV10 single point (24 atoms, 192 k-points): 15 s on 16 vCPUs (AMD EPYC).", "Together these used 6.4 vCPU-minutes."]}}